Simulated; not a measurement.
{"formula": "LuPdIn", "space_group": "P-62m", "property": "optical response and colour of a metal", "method": {"name": "r²SCAN", "program": "dft", "known_error": "In our tests on 21 metals, its reflectance near 633 nm missed the measured one by 4 percentage points in the median, but by 19 to 28 in copper, TiN and AuAl₂, and in an earlier test by 38 in VN."}, "notes": ["The spectrum is that of independent particles, without local fields or spin–orbit coupling. The free electrons' damping isn't calculated, but taken as 0.1 eV. The transitions between bands are smeared by 0.1 eV, and their lifetimes, which would smooth peaks and dips, are left out.", "A reflectance is a flat surface's at normal incidence, and the colour is that of its mirror reflection in daylight. They and ε are means over polarisations. The film is free-standing and has that mean ε, and the sunlight is AM1.5G. The sphere is far smaller than the wavelength, and a value for a range is a mean over photon energy. The dip is the lowest clear local minimum from 390 to 750 nm, and its place is only rough.", "The lowest plasmon is taken as the first energy at which ε₁ rises through zero with an ε₂ under 2, or under 5 if that zero is sharp. The strongest peak of energy loss can lie far higher."], "caution": "The crystal's structure or ground state is in some doubt; see the notes after the results.", "structure": {"cell": {"a": 7.716, "c": 3.617}, "sites": [["Lu", "3f", 0.4033, 0, 0], ["Pd", "1a", 0, 0, 0], ["Pd", "2d", "1/3", "2/3", 0.5], ["In", "3g", 0.7334, 0, 0.5]], "relaxed_in": "r²SCAN", "starting_structure": "a calculated one from the Materials Project"}, "values": {"unscreened_plasma_energy_of_free_electrons_eV": 4.06, "least_unscreened_plasma_energy_over_polarisations_eV": 3.31, "polarisation_of_plasmon_and_onset": "along c", "lowest_plasmon_eV": 6.82, "interband_onset_eV": null, "reflectance_percent": {"450 nm": 48, "550 nm": 49, "633 nm": 54, "650 nm": 54}, "permittivity_at_633_nm": {"ε1": -2.0, "ε2": 17}, "dip_in_reflectance": {"wavelength_nm": 550, "reflectance_percent": 49}, "interband_ε2": {"0.5 eV": 23, "0.75 eV": 27, "1 eV": 30, "1.25 eV": 32, "1.5 eV": 24, "2 eV": 16, "3 eV": 9.5, "5 eV": 6.9}, "plasmonic_quality_−ε1/ε2_at_633_nm": 0.12, "colour_CIELAB": {"L*": 77, "a*": -1, "b*": 2, "C*": 2}, "sunlight_absorbed_by_an_opaque_piece_percent": 43, "daylight_through_a_10_nm_film_percent": 27, "width_of_hyperbolic_range_eV": 0.0, "absorption_of_a_small_sphere_in_water_um2_per_um3": {"400 to 700 nm": 19, "700 to 1350 nm": 5.7}, "mean_interband_ε2_from_800_to_2500_nm": 28}, "ground_state": {"method": "r²SCAN", "program": "dft", "energy_above_hull_meV_per_atom": 0, "magnetic_order": "none"}, "notes_on_the_results": {"notes": ["The free electrons' plasma energy is 4.06 eV (3.3 across c and 5.3 along c). The plasmon is given for light polarised along c, where the crystal conducts best. That polarisation's ε₁ first rises through zero at 1.08 eV, but with an ε₂ of 21 that is too damped to count as a plasmon. The lowest zero that is sharp, or has little loss, is the plasmon at 6.82 eV. By axis, the lowest plasmons are: none under 8 eV (a zero at 0.55 eV is too damped) across c and 6.82 eV (a zero at 1.08 eV is too damped) along c.", "Up to 8 eV, the mean ε₂ of the transitions between bands has local peaks of 37 at 1.2 eV and 12 at 3.6 eV. For light polarised along c, the ε₂ of the transitions between bands is already over 1 at 0.3 eV, the lowest energy that is looked at, so no onset is given. A clear window, in which it stays under 1 just above the plasmon, is looked for only where the plasmon lies under 5 eV.", "At 633 nm, depending on the polarisation, it reflects 52% across c and 58% along c, a contrast of 6 points.", "Between 0.5 and 5 eV, a small sphere of it in water absorbs with its most prominent peak at 3.00 eV, where its cross-section for each volume is 32 μm² per μm³ and ε is −1.8 + 9.0i for the polarisation that absorbs most. By 5 eV that cross-section has risen further, to 73. The sphere's plasmon needs ε₁ near −3.5 and a small ε₂.", "From 0.56 eV to 1.08 eV, ε₁ is negative for one polarisation and positive for another, and that is the widest of several such stretches. But to count as hyperbolic it has to be larger in size than ε₂ in both, and no such range is 0.05 eV wide. Within that stretch it comes nearest at 0.99 eV, where ε is 12 + 39i across c and −5.5 + 16i along c.", "The remaining notes are on the crystal's structure and ground state.", "Learned potentials relaxed some other structures of this formula and put them higher, and DFT didn't calculate them, so one may still be lower."]}, "run_times": {"this_property": ["r²SCAN single point with independent-particle optics (9 atoms, 432 k-points, 84 empty bands): 40 min on 4 vCPUs (AMD EPYC)."]}}